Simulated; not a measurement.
{"step": "Ru(tmm)(CO)2* → Ru(CO)2* + tmm*", "abbreviations": {"tmm": "trimethylenemethane, C4H6"}, "face": "RuAl(110)", "about": "Part of a network of reactions for the thermal atomic layer deposition of RuAl on itself. The slab was cut from the crystal at rev-vdW-DF2's lattice (a = 2.993 Å), and is 6.3 Å thick, with its lowest 50% of atoms held and Al and Ru outermost. In rev-vdW-DF2 its surface energy is 42% above that of the lowest face that was tried, (100), at chemical potentials midway between those of the film's equilibria with its two neighbouring solids. In rev-vdW-DF2's tests of this slab with Cl, CO and an adatom, a finer k-mesh than the energies' moved an energy of adsorption by up to 0.007 eV (0.4%), a wider cell (where the site was the same) by 0.01 eV (0.6%), and more held layers by 0.05 eV (2.7%), where the percentages are of those energies' mean size. The clean slab has no moment in rev-vdW-DF2, but r²SCAN+rVV10 has a magnetic state that is 1 meV an atom lower, which isn't used.", "method": "Plane-wave PAW DFT in our DFT code. rev-vdW-DF2 made the structures and vibrations, from starts that learned potentials proposed, and r²SCAN+rVV10, optB88-vdW and RPBE are single points on those structures. optB88-vdW is close kin to rev-vdW-DF2, so their agreement shows little, and RPBE has no dispersion, so it binds large fragments too weakly. A star marks what is adsorbed. Each fragment is alone in its cell on a clean face, where a film that grows is crowded and rough. Energies are electronic, with no zero-point energy unless they say so. The slab is Al32Ru32, with its lowest 32 atoms held, in a cell of 1.01 nm² by 22.5 Å, with a dipole correction. Its k-mesh is 2×2 shifted for structures and 3×3 for energies, which are extrapolated from a Gaussian smearing of 0.2 eV. Each energy had a search for lower electronic states. rev-vdW-DF2's also tested for a magnet, and the other methods have spin only where it found one. Wavenumbers are with the slab held still, so by the reduced mass the stretch of a bond to one of its atoms is too low, by up to about half where that atom is much the lighter. Reactants and products are each at their lowest found, and apart, from runs that aren't among those timed here. Atoms count as bonded within 1.22 times the sum of their covalent radii plus 0.1 Å, and hollows of different stacking aren't told apart.", "search": "The learned potential PET-MAD began 32 scans, and refined the lowest, which it also tried at 24 other places. Another learned potential climbed from 32 copies of the lowest tops. DFT tried 2 of the lowest paths, and a lower one may exist. Moves between sites and conformers are taken to be faster than the step. One calculator jumped between all these structures, which is the likely cause of any warning on its trajectory's energy.", "known_errors": ["Against 15 barriers of small molecules on Ru, Rh, Ir and NiAl, derived from measurements (three are those of functionals that match molecular beams, one of them RPBE), the mean absolute error was 0.41 eV (46% of the mean size) in rev-vdW-DF2, 0.50 (55%) in r²SCAN+rVV10, 0.35 (39%) in optB88-vdW and 0.16 (18%) in RPBE. On average rev-vdW-DF2 put the 7 from the gas 0.56 eV (77%) too low, the 5 splittings on the surface 0.29 eV (31%) too low and the 3 recombinations 0.28 eV (22%) too high. In rev-vdW-DF2, 29 differences between them of over 0.2 eV (0.87 on average) were 58% off, and 86% had the right sign. So rev-vdW-DF2 missed our pass mark (0.2 eV and 25%, with differences under 50% off and 85% right in sign). RPBE met it. Trends between faces are barely tested. No measured case had a halogen, a precursor or a large ligand, or was on Mo or a silicide.", "In all 26 whole reactions that were checked against tabulated enthalpies (of metal halides, carbonyls and RuO₄), all four methods put the way from the gaseous precursor to the film too far uphill, by a mean 1.6 to 1.9 eV a molecule (47% to 57% of the mean size). Their spread doesn't show this error, and how it's shared among the steps is unknown.", "A random 162 steps were searched again on PET-MAD alone, about three times as hard and from another seed. In rev-vdW-DF2 its top was over 0.1 eV lower (about 14% of a typical barrier) in 24, and that much higher in 11. Only 10 of the lower ones were converged saddles that lead to the products, and those were at most 0.5 eV lower.", "As a test of the program alone, VASP made r²SCAN+rVV10 single points on the same structures for 1099 steps of smaller fragments without spin. Its barriers differed from our DFT code's by a mean 0.004 eV (0.6% of their mean size), and by at most 0.03."], "outcome": "The top is a saddle that was converged on DFT's forces, with a negative curvature along its mode. DFT relaxations from its two sides gave the structures before and after it. Those could stop at 0.05 eV/Å, so either may be a shelf and no true minimum.", "top_above_the_reactants_eV": {"rev-vdW-DF2": 0.56, "r²SCAN+rVV10": 0.72, "optB88-vdW": 0.46, "RPBE": 0.42, "range": "0.30 eV, 56% of their mean size (0.26 eV without RPBE)"}, "reaction_energy_eV": {"rev-vdW-DF2": 0.03, "r²SCAN+rVV10": 0.11, "optB88-vdW": -0.01, "RPBE": -0.05, "range": "0.16 eV, of values near zero (0.12 eV without RPBE)", "signs": "differ, but only by RPBE's"}, "rates": {"about": "By transition-state theory, at kT/h over the highest in free energy of the top and the two sides, with no tunnelling, diffusion or count of equivalent paths. Where two fragments meet, a constant is per site, and is to be multiplied by both coverages. The adsorbate's atoms vibrate harmonically on a rigid slab, with imaginary modes and those under 50 cm⁻¹ raised to that, which understates the entropy of what is loosely bound.", "°C": [200, 300, 400], "forward": {"rev-vdW-DF2_zero_point_change_to_the_top_eV": -0.01, "rev-vdW-DF2_prefactor_over_the_top_at_300_°C_per_s": "4.3e+13", "log10_rate_constant_per_s": {"rev-vdW-DF2": [7.7, 8.8, 9.6], "r²SCAN+rVV10": [6.0, 7.4, 8.4], "optB88-vdW": [8.8, 9.7, 10.3], "RPBE": [9.2, 10.0, 10.6], "range": [3.2, 2.6, 2.2], "range_without_RPBE": [2.8, 2.3, 1.9]}}, "backward": {"rev-vdW-DF2_zero_point_change_to_the_top_eV": -0.06, "rev-vdW-DF2_prefactor_over_the_top_at_300_°C_per_s": "4.5e+13", "log10_rate_constant_per_s": {"rev-vdW-DF2": [8.5, 9.5, 10.2], "r²SCAN+rVV10": [7.7, 8.8, 9.6], "optB88-vdW": [9.3, 10.1, 10.7], "RPBE": [9.2, 10.0, 10.6], "range": [1.6, 1.3, 1.1], "range_without_RPBE": [1.6, 1.3, 1.1]}}}, "in_rev-vdW-DF2": {"apart": {"Ru(tmm)(CO)2*": "Ru to 2 Al and 2 Ru; C to 1 Ru; C to 1 Al and 2 Ru (×3); C to 1 Al and 1 Ru; O to 1 Ru (×2)", "Ru(CO)2*": "Ru to 2 Al and 2 Ru; C to 1 Al and 2 Ru (×2); O to 1 Ru", "tmm*": "C to 1 Ru (×4)"}, "along_the_path": {"before": {"eV_against_the_top_on_the_structures_mesh": -0.47, "parting_Ru1–C9_Å": 2.12, "bonded": "Ru to 2 Al and 2 Ru; C to 1 Al and 1 Ru; C to 1 Ru (×3); C to 1 Al and 2 Ru; O to 1 Ru"}, "top": {"eV_against_the_top_on_the_structures_mesh": 0.0, "parting_Ru1–C9_Å": 2.38, "bonded": "Ru to 2 Al and 2 Ru; C to 1 Ru (×5); C to 1 Al and 1 Ru"}, "after": {"eV_against_the_top_on_the_structures_mesh": -0.23, "parting_Ru1–C9_Å": 3.46, "bonded": "Ru to 2 Al and 2 Ru; C to 1 Ru (×5); C to 1 Al and 2 Ru; O to 1 Ru"}}, "at_the_top": {"bonds_to_the_slab_Å": {"Ru1–Al(s)": [2.35, 2.68], "Ru1–Ru(s)": [2.77, 2.78], "C2–Ru(s)": [2.2], "C5–Ru(s)": [2.11], "C6–Ru(s)": [2.26], "C9–Ru(s)": [2.54], "C12–Ru(s)": [1.97], "C14–Ru(s)": [2.01], "C14–Al(s)": [2.4]}, "own_bonds_Å": {"C2–C5": 1.48, "C5–C6": 1.44, "Ru1–C9": 2.38, "C5–C9": 1.45, "Ru1–C12": 2.1, "C12–O13": 1.19, "Ru1–C14": 1.99, "C14–O15": 1.23}, "bader_charge_e": -1.89, "bader_charges_e": {"Ru1": -0.2, "C2": -0.19, "C5": -0.07, "C6": -0.24, "C9": -0.23, "C12": 0.66, "O13": -1.1, "C14": 0.39, "O15": -1.1}, "work_function_eV": {"clean": 4.91, "with_it": 4.85}, "d_band_centre_of_the_bonded_atoms_when_clean_eV": -0.83, "largest_move_of_a_slab_atom_Å": 0.3, "wavenumbers_cm-1": "89i 52 84 98 104 123 133 170 205 206 226 326 330 336 345 383 393 396 418 434 469 577 604 656 768 824 863 925 970 977 1017 1035 1283 1315 1363 1370 1438 1502 1749 2714 2871 2970 3003 3017 3051", "structure_Å": "Ru1 0.00 0.00 1.82; C2 4.06 2.63 2.11; H3 3.48 3.46 2.54; H4 5.10 2.63 2.49; C5 3.39 1.32 2.28; C6 4.15 0.11 2.14; H7 5.23 0.17 2.30; H8 3.72 -0.81 2.56; C9 1.96 1.20 2.45; H10 1.67 0.35 3.12; H11 1.43 2.14 2.65; C12 -1.99 0.60 2.12; O13 -2.51 0.58 3.19; C14 0.40 -1.95 1.66; O15 0.08 -2.98 2.25; Al(s) 0.61 1.05 -0.19; Al(s) -1.19 -1.47 -0.08; Ru(s) 1.43 -1.52 -0.01; Ru(s) -2.03 0.94 0.18; Ru(s) 4.83 3.35 0.18; Ru(s) 3.16 0.85 0.24"}}, "run_times": ["a search for a fragment's poses with the learned potential PET-MAD (79 atoms): 686 s on 16 vCPUs (Intel Xeon).", "a search for a step's saddles with the learned potential PET-MAD (79 atoms): 2,076 s on 16 vCPUs (Intel Xeon).", "rev-vdW-DF2 search for a saddle and its ends in our DFT code, with the learned potential PET-MAD choosing the steps (79 atoms): 685 s on 16 vCPUs (Intel Xeon).", "rev-vdW-DF2 relaxation of a slab in our DFT code (64 atoms): 22 s on 16 vCPUs (AMD EPYC).", "rev-vdW-DF2 single point on a slab in our DFT code, with a search for lower electronic states, 3 runs (64 to 79 atoms): 40 to 566 s each on 16 vCPUs (AMD EPYC, Intel Xeon).", "r²SCAN+rVV10 single point on a slab in our DFT code, with a search for lower electronic states, 2 runs (64 to 79 atoms): 60 to 290 s each on 16 vCPUs (AMD EPYC, Intel Xeon).", "optB88-vdW single point on a slab in our DFT code, with a search for lower electronic states, 2 runs (64 to 79 atoms): 47 to 61 s each on 16 vCPUs (Intel Xeon).", "RPBE single point on a slab in our DFT code, with a search for lower electronic states, 2 runs (64 to 79 atoms): 22 to 43 s each on 16 vCPUs (Intel Xeon).", "searches for saddles and their ends with a learned potential, and not DFT (79 atoms): 40 s on one shared H100.", "rev-vdW-DF2 force constants of an adsorbate by finite differences in our DFT code, 3 runs (79 atoms): 266 to 630 s each on 16 vCPUs (AMD EPYC, Intel Xeon)."]}